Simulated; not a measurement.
{"formula": "Pd5Pt7", "space_group": "C2/m", "property": "relaxed structure and formation energy", "method": {"name": "r²SCAN", "program": "dft", "known_error": "On alloys and other crystals with few anions or none in our tests, it missed measured formation enthalpies by 0.05 eV per atom and volumes by 1.5% on average. Its competing phases and elements may have used any of our builds. Put on one zero, their energies agreed within 0.13 meV per atom in nine of ten, but about one magnetic run in fifty ended in another state."}, "notes": ["A learned potential took the relaxation's first steps, and DFT finished it. No distortion of lower symmetry was looked for, except any that an order of spins or orbitals brings, so the crystal may be unstable against one.", "The values with spin–orbit coupling rest on a further run, with no atom moved and the spins started along c. All the others leave it out.", "The hull is built from a list of measured and predicted phases of these elements, in the same method. Most of those were relaxed by a learned potential and then loosely by DFT, which in a few left the potential's cell as it was.", "In our tests the cohesive energies of 22 transition metals missed by 0.4 eV per atom on average, and a compound carries its elements' errors in proportion.", "The states at the Fermi level are averaged over about 0.1 eV.", "A label such as Pd1 counts that element's sites, in the structure's order.", "The formation energy is relative to fcc Pd (ferromagnetic in r²SCAN, unlike the real metal; the moments lower that metal by about 10 meV per Pd atom) and fcc Pt."], "caution": "Some of these results are doubtful; see the notes after them.", "structure": {"cell": {"a": 14.425, "b": 2.758, "c": 10.322, "beta": 117.45}, "sites": [["Pd", "2a", 0, 0, 0], ["Pd", "4i", 0.1673, 0, 0.4998], ["Pd", "4i", 0.3058, 0, 0.2487], ["Pt", "2d", 0, 0.5, 0.5], ["Pt", "4i", 0.0256, 0, 0.7465], ["Pt", "4i", 0.3344, 0, 0.0017], ["Pt", "4i", 0.3593, 0, 0.7507]], "relaxed_in": "r²SCAN", "before_relaxation": {"source": "a calculated one from the Alexandria database", "space_group": "C2/m", "cell": {"a": 14.532, "b": 2.773, "c": 10.427, "beta": 117.52}, "sites": [["Pd", "2a", 0, 0, 0], ["Pd", "4i", 0.1674, 0, 0.5004], ["Pd", "4i", 0.3048, 0, 0.2485], ["Pt", "2d", 0, 0.5, 0.5], ["Pt", "4i", 0.0266, 0, 0.7465], ["Pt", "4i", 0.3346, 0, 0.002], ["Pt", "4i", 0.3602, 0, 0.7505]]}}, "values": {"formation_energy_eV_per_atom": -0.004, "energy_above_hull_meV_per_atom": 34, "cohesive_energy_eV_per_atom": 5.03, "band_gap_eV": 0.0, "states_at_fermi_level_per_eV_per_atom": 1.38, "unenhanced_sommerfeld_coefficient_mJ_per_K2_per_mol_of_atoms": 3.26, "density_g_per_cm3": 17.3, "volume_Å3_per_atom": 15.18, "magnetic_order": "ferromagnetic", "kind_of_order_is_decided_in_this_method": false, "net_moment_μB_per_formula_unit": 4.8, "formation_energy_with_spin_orbit_eV_per_atom": -0.009, "band_gap_with_spin_orbit_eV": 0.0, "dimensions_of_bonding": 3, "is_polar": false, "nearest_neighbours_Å": {"Pd–Pt": 2.75, "Pd–Pd": 2.76, "Pt–Pt": 2.76}, "neighbours": {"Pd1": "2 Pd at 2.76 Å and 10 Pt (4 at 2.76, 4 at 2.80 and 2 at 2.81 Å) [cuboctahedron]", "Pd2": "6 Pd (4 at 2.76 and 2 at 2.80 Å) and 6 Pt at 2.77 to 2.80 Å [cuboctahedron]", "Pd3": "8 Pt at 2.75 to 2.81 Å and 4 Pd (2 at 2.76 and 2 at 2.80 Å) [anticuboctahedron]", "Pt1": "6 Pt at 2.76 Å and 6 Pd (4 at 2.78 and 2 at 2.81 Å) [cuboctahedron]", "Pt2": "8 Pt (4 at 2.76, 2 at 2.78 and 2 at 2.81 Å) and 4 Pd (1 at 2.77, 2 at 2.78 and 1 at 2.81 Å) [anticuboctahedron]", "Pt3": "7 Pt at 2.76 to 2.81 Å and 5 Pd (3 at 2.76 and 2 at 2.80 Å) [cuboctahedron]", "Pt4": "7 Pd (2 at 2.75, 1 at 2.79 and 4 at 2.80 Å) and 5 Pt (2 at 2.76, 1 at 2.77 and 2 at 2.78 Å) [anticuboctahedron]"}, "lowest_mixture_of_other_formulas": [{"formula": "Pd3Pt5", "space_group": "R-3m", "share_of_atoms": 0.667, "formation_energy_eV_per_atom": -0.036, "structure_is_from": "Alexandria"}, {"formula": "PdPt", "space_group": "R-3m", "share_of_atoms": 0.333, "formation_energy_eV_per_atom": -0.04, "structure_is_from": "the Materials Project"}], "energy_above_that_mixture_meV_per_atom": 34}, "notes_on_the_results": {"notes": ["Another structure of this formula, one from our own calculations in space group P2/m, lies 32 meV per atom below the crystal. That structure has a formation energy of −0.035 eV per atom and 15.1 Å³ per atom, and is listed with 12 atoms in its primitive cell. On its own mesh of k-points, that structure's gap is zero in r²SCAN.", "The relaxed crystal is itself among the listed phases, one from Alexandria.", "The magnetic order is undecided, since the lowest states are too close to rank with confidence. DFT often gives a metal weak moments that the real one lacks, so this one's may not be real.", "Its states at the Fermi level have no value with spin–orbit coupling, since the ground state and the further runs with it and without it don't all have the same net moment, which may or may not be the coupling's doing.", "The moments vanish in a run with spin–orbit coupling, so the magnetic order that is given may exist only without it."]}, "run_times": {"relaxation_and_ground_state": ["The learned potential PET-MAD, first guess at the structure, which DFT may not use (12 atoms): 15 s on 4 vCPUs (AMD EPYC).", "r²SCAN single point, 5 runs: from 21 s (12 atoms, 54 k-points, spin-polarised) to 82 s (12 atoms, 216 k-points, spin-polarised, light settings) on 4 vCPUs, summing to 4.2 min.", "r²SCAN single point, 9 runs: from 9 s (12 atoms, 240 k-points, spin-polarised, light settings) to 49 s (24 atoms, 108 k-points, spin-polarised, light settings) on 16 vCPUs, summing to 3.3 min.", "r²SCAN single point, 6 runs (spin-polarised): from 3 s (24 atoms, 108 k-points, light settings) to 4 s (12 atoms, 480 k-points) on one H100 GPU, summing to 21 s.", "r²SCAN relaxation (12 atoms, 216 k-points, spin-polarised, 5 steps): 4 s on one H100 GPU.", "r²SCAN relaxation, 2 runs (12 atoms): 12 s (216 k-points, 7 steps) and 17 s (480 k-points, 5 steps) on 16 vCPUs (AMD EPYC).", "r²SCAN single point, 18 runs (12 atoms, 225 k-points, spin-polarised, light settings): 14 to 73 s each on 16 vCPUs, summing to 9.3 min.", "r²SCAN single point, 31 runs (12 atoms, 225 k-points, spin-polarised, light settings): 52 s to 15 min each on 4 vCPUs, summing to 88 min.", "r²SCAN single point with band energies (12 atoms, 480 k-points, bands at 314 k-points, spin-polarised): 4 s on one H100 GPU.", "r²SCAN single point with density of states (12 atoms, 135 k-points, 1,080-point k-mesh for the density of states, spin-polarised): 79 s on 4 vCPUs (Intel Xeon Platinum 8124M).", "r²SCAN+SOC single point with density of states (12 atoms, 135 k-points, 1,080-point k-mesh for the density of states): 40 s on one H100 GPU.", "r²SCAN+SOC single point with density of states (12 atoms, 135 k-points, 1,080-point k-mesh for the density of states): 27 min on 32 vCPUs (Intel Xeon).", "r²SCAN+SOC single point with density of states (12 atoms, 135 k-points, 1,080-point k-mesh for the density of states): 4.5 min on 16 vCPUs (Intel Xeon).", "Together these used 25 vCPU-hours and 69 s of an H100."]}}